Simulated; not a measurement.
{"formula": "Sr2Cu6P5", "space_group": "I4/mmm", "property": "surface energy and work function", "of": {"face": "(1 0 1)", "termination": "Cu, with P at 0.21 Å, P at 0.59 Å, Cu at 0.80 Å and Sr at 1.21 Å beneath it as cut"}, "method": {"name": "r²SCAN on a slab", "program": "dft", "known_error": "In our r²SCAN tests, work functions were 0.2 eV too low on average and up to 0.7 (37 faces of 16 crystals), and five elements' mean surface energies within 21% of measurement; compounds' are untested."}, "notes": ["The surface stress is rough: in our test on one face of a metal, it went from 0.8 to 1.9 N/m with the mesh and the thickness.", "The cut breaks 15.7 Sr–P (3.10 to 3.14 Å), 13.8 Cu–Cu (2.54 to 2.89 Å) and 11.8 Cu–P (2.41 Å) bonds per nm², for the two new faces together.", "The slab is bare and stoichiometric. A learned potential (PET-OMat) chose its cut and starting positions, from which r²SCAN relaxed it. A reconstruction may have been missed, and no other thickness was tried."], "structure": {"cell": {"a": 4.092, "c": 24.53}, "sites": [["Sr", "4e", 0, 0, 0.1487], ["Cu", "4d", 0, 0.5, 0.25], ["Cu", "8g", 0, 0.5, 0.0519], ["P", "2a", 0, 0, 0], ["P", "4e", 0, 0, 0.3015], ["P", "4e", 0, 0, 0.3964]], "relaxed_in": "r²SCAN", "starting_structure": "a measured one from the Crystallography Open Database", "slab": {"atoms": 39, "thickness_A": 12.1, "surface_cell": {"a": 4.09, "b": 12.6, "gamma": 99.3}}}, "values": {"surface_energy_J_per_m2": 0.94, "work_function_eV": 3.96, "tensile_surface_stress_averaged_over_directions_N_per_m": 1.5, "outer_atoms_move_out_from_slab_middle_A": {"Cu": -0.3}}, "ground_state": {"method": "r²SCAN", "program": "dft", "energy_above_hull_meV_per_atom": 13, "magnetic_order": "none"}, "run_times": {"this_property": ["The learned potential PET-OMat, first guess at the structure, which DFT may not use (13 atoms): 13 s on 4 vCPUs (AMD EPYC).", "The learned potential PET-OMat, screening and relaxations of candidate slabs, 4 runs: from 37 s (at most 112 atoms, 1 face) to 7.7 min (at most 112 atoms, 13 faces) on 16 vCPUs, summing to 14 min.", "r²SCAN relaxation in a fixed cell (52 atoms, 18 k-points, cell with vacuum, 6 steps): 94 s on 16 vCPUs (AMD EPYC).", "r²SCAN single point (52 atoms, 42 k-points, cell with vacuum): 2.0 min on 16 vCPUs (Intel Xeon).", "r²SCAN single point (13 atoms, 1,050 k-points): 5 s on one H100 GPU.", "r²SCAN relaxation in a fixed cell, 2 runs (cell with vacuum, 5 steps): 44 s (26 atoms, 49 k-points) and 47 s (39 atoms, 27 k-points) on 16 vCPUs (AMD EPYC).", "r²SCAN single point, 4 runs: from 46 s (26 atoms, 100 k-points, cell with vacuum) to 95 s (39 atoms, 70 k-points, cell with vacuum) on 16 vCPUs (AMD EPYC), summing to 4.3 min.", "Together these used 6.1 vCPU-hours and 5 s of an H100.", "These runs were for 3 cuts of its faces together."]}}